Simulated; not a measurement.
{"formula": "OsAs2", "space_group": "Pnnm", "property": "surface energy and band edges", "of": {"face": "(1 1 0)", "termination": "As, with As at 1.09 Å and 2 Os at 1.89 Å beneath it as cut"}, "method": {"name": "r²SCAN on a slab, with HSE06 for the band edges that are marked so", "program": "dft", "known_error": "In our tests on ten faces, ionisation energies were on average 0.4 eV off in HSE06 and 0.8 in r²SCAN, and up to 1.1 and 1.7 too low (MgO), and seven faces' affinities 0.3 and 0.4 eV off on average, and up to 0.9 and 1.2; the surface energy is untested."}, "notes": ["The band edges given are the crystal's own.", "Broken As–As bonds may be left dangling, and a face that rebonds can have a far lower energy and other band edges.", "The surface stress is rough: in our test on one face of a metal, it went from 0.8 to 1.9 N/m with the mesh and the thickness.", "The cut breaks 8.0 As–As (2.49 Å) and 8.0 Os–As (2.46 Å) bonds per nm², for the two new faces together.", "The slab is bare and stoichiometric. A learned potential (PET-OMat) chose its cut and starting positions, from which r²SCAN relaxed it, with its middle held. A reconstruction may have been missed.", "The values leave out spin–orbit coupling."], "caution": "Some of these results are doubtful; see the notes after them.", "values": {"surface_energy_J_per_m2": 1.67, "ionisation_energy_eV": 5.46, "electron_affinity_eV": 4.66, "ionisation_energy_hse06_eV": 5.95, "electron_affinity_hse06_eV": 4.68, "work_function_eV": 4.62, "gap_at_face_eV": 0.0, "tensile_surface_stress_averaged_over_directions_N_per_m": 2.9, "outer_atoms_move_out_from_slab_middle_A": {"As": -0.47}}, "structure": {"cell": {"a": 5.42, "b": 6.208, "c": 3.041}, "sites": [["Os", "2a", 0, 0, 0], ["As", "4g", 0.171, 0.3664, 0]], "relaxed_in": "r²SCAN", "starting_structure": "a measured one from the Crystallography Open Database", "slab": {"atoms": 36, "thickness_A": 24.5, "surface_cell": {"a": 3.04, "b": 8.24, "gamma": 90.0}}}, "ground_state": {"method": "r²SCAN", "program": "dft", "energy_above_hull_meV_per_atom": 0, "magnetic_order": "none"}, "notes_on_the_results": {"notes": ["Relaxing moves As atoms by up to 1.2 Å, so the values are of a face that has rearranged, and may no longer end as it was cut.", "The face has states of its own at the Fermi level. Moments or a larger reconstruction could open a gap and lower the energy.", "The band edges in HSE06 rest on its gap for the crystal, of 1.27 eV. In our tests on eight semiconductors of Ru or Ir, HSE06's gaps were 0.3 eV wider than measured on average, and r²SCAN's were the nearer in six.", "HSE06 was run on a mesh that is coarse for a slab with no gap, so its band edges are less sure.", "The remaining notes are on the crystal's structure and ground state.", "At its size, the gap in r²SCAN is typically 20 to 40% too narrow, by our tests, and can be under half the real one."]}, "run_times": {"this_property": ["The learned potential PET-OMat, first guess at the structure, which DFT may not use (6 atoms): 11 s on 4 vCPUs (Intel Xeon).", "The learned potential PET-OMat, screening and relaxations of candidate slabs, 3 runs (at most 128 atoms): from 24 s (1 face) to 4.6 min (14 faces) on 16 vCPUs (AMD EPYC), summing to 5.7 min.", "r²SCAN relaxation in a fixed cell, 8 runs (cell with vacuum): from 18 s (18 atoms, 40 k-points, 5 steps) to 2.3 min (42 atoms, 36 k-points, 4 steps) on 16 vCPUs, summing to 6.9 min.", "r²SCAN single point, 8 runs: from 14 s (24 atoms, 60 k-points, cell with vacuum) to 1.8 min (36 atoms, 126 k-points, cell with vacuum) on 16 vCPUs, summing to 7.0 min.", "r²SCAN single point, 4 runs: from 19 s (6 atoms, 360 k-points) to 92 s (18 atoms, 60 k-points, cell with vacuum) on 4 vCPUs (Intel Xeon), summing to 3.5 min.", "HSE06 single point with band energies (6 atoms, 180 k-points, bands at 7 k-points): 12 s on 16 vCPUs (AMD EPYC).", "r²SCAN single point with band energies, 2 runs (6 atoms, bands at 1 k-point): 13 s (180 k-points) and 14 s (250 k-points) on 4 vCPUs (Intel Xeon).", "r²SCAN single point with band energies (24 atoms, 60 k-points, bands at 37 k-points, cell with vacuum): 26 s on 16 vCPUs (AMD EPYC).", "HSE06 single point, 3 runs (cell with vacuum): from 42 s (18 atoms, 18 k-points) to 5.0 min (30 atoms, 16 k-points) on 16 vCPUs (Intel Xeon), summing to 7.2 min.", "Together these used 7.6 vCPU-hours.", "These runs were for 3 cuts of its faces together."]}}